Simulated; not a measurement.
{"formula": "Nb3PdAu", "space_group": "I4mm", "property": "Mössbauer parameters", "of": {"nucleus": "197Au"}, "method": {"name": "r²SCAN", "program": "dft", "known_error": "Those of linear gold(I) were 11 to 38% too small, and those of square-planar gold(III) up to 1.9 mm/s off, most of all where the measured one is near zero."}, "notes": ["Spin–orbit coupling is left out, which can move the gradients at and beside Au. In our tests it moved some heavy elements' by next to nothing, and Bi's in Bi₂Se₃ by over half.", "The line was fitted to shifts from −1.47 to +2.45 mm/s, so one outside that range may be further off."], "structure": {"cell": {"a": 3.352, "c": 15.334}, "sites": [["Nb", "2a", 0, 0, 0], ["Nb", "2a", 0, 0, 0.2051], ["Nb", "2a", 0, 0, 0.6007], ["Pd", "2a", 0, 0, 0.7979], ["Au", "2a", 0, 0, 0.3992]], "relaxed_in": "r²SCAN", "starting_structure": "a guess, made by putting other elements into another crystal's structure, and relaxing or resizing it with learned potentials"}, "values": {"sites": {"Au": {"isomer_shift_mm_per_s": null, "quadrupole_splitting_mm_per_s": -1.33, "Vzz_1e21_V_per_m2": -12.5, "asymmetry": 0, "Vzz_axis": "along c (towards a neighbouring Nb)"}}}, "ground_state": {"method": "r²SCAN", "program": "dft", "energy_above_hull_meV_per_atom": 0, "magnetic_order": "none"}, "notes_on_the_results": {"notes": ["The parameters are for atoms at rest. Velocities are for the γ ray of 77.3 keV. The splitting has the sign of eQVzz, for the ground level's tabulated quadrupole moment Q of +547 mb (Stone, IAEA, INDC(NDS)-0833, 2021).", "At Au the isomer shift comes out as +4.35 mm/s.", "By Löwdin's projections in the DFT code, Au's d orbitals hold 9.56 electrons, and dxy + dx²−y² − (dxz + dyz)/2 − dz² is +0.04, with z along the axis of Vzz. These counts move charge from anions to cations, so they compare only between sites with like neighbours, and to about 0.03 electron. A positive imbalance makes Vzz more positive, but uneven p orbitals, which aren't counted, often outweigh it.", "The isomer shift is against a source in Pt, from the density at the nucleus by a straight line that is fitted to the measured shifts of 12 sites. It misses those by nearly a fifth of their range, so the shift isn't given as a value."]}, "run_times": {"this_property": ["r²SCAN single point with electric field gradients (5 atoms, 4,608 k-points): 43 s on 4 vCPUs (Intel Xeon).", "r²SCAN single point with electric field gradients on a coarser k-mesh as a check (5 atoms, 2,352 k-points): 34 s on 4 vCPUs (Intel Xeon).", "r²SCAN single point (5 atoms, 1,125 k-points): 20 s on 4 vCPUs (AMD EPYC).", "Together these used 6.5 vCPU-minutes."]}}